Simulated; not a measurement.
{"formula": "MgMn3Cl8", "space_group": "R-3m", "property": "magnetic ground state among collinear orders", "method": {"name": "r²SCAN+U+rVV10 (U = 1.7 eV on Mn)", "program": "dft", "known_error": "On oxides and halides with a U in our tests, it told rightly whether a magnet has a net moment or is an antiferromagnet in 158 of 184, missed measured ordered moments by 0.3 μB on average, and gave an order to 10 of 11 that really have none. Its competing phases and elements may have used any of our builds. Put on one zero, their energies agreed within 0.13 meV per atom in nine of ten, but about one magnetic run in fifty ended in another state."}, "notes": ["The moments are spins alone, and a site's is that within a sphere whose radius is about 0.4 of its atom's shortest bond.", "A label such as Cl2 counts that element's sites, in the structure's order.", "In our tests on five chlorides and bromides, the gap in r²SCAN with a U was up to 1.5 eV too narrow."], "caution": "Some of these results are doubtful; see the notes after them.", "values": {"magnetic_order": "antiferromagnetic", "kind_of_order_is_decided_in_this_method": true, "net_moment_μB_per_formula_unit": 0.0, "site_moments_μB": {"Mn": [4.5, -4.5], "Cl2": [0.05, -0.05], "Cl1": [0.08, -0.08]}, "list_of_orders": [{"order": "the ground state's order (spins opposed in none of the Mn–Mn pairs at 3.68 Å, all at 6.20 Å and none at 6.37 Å)", "energy_meV_per_magnetic_atom": -0.5}, {"order": "spins opposed in 1/3 of the Mn–Mn pairs at 3.68 Å, 1/3 at 6.20 Å and 2/3 at 6.37 Å", "energy_meV_per_magnetic_atom": -0.2}, {"order": "parallel spins", "energy_meV_per_magnetic_atom": 0}, {"order": "spins opposed in 2/3 of the Mn–Mn pairs at 3.68 Å, 1/3 at 6.20 Å and 1/3 at 6.37 Å", "energy_meV_per_magnetic_atom": 0.4}]}, "structure": {"cell": {"a": 7.35, "c": 17.452}, "sites": [["Mg", "3a", 0, 0, 0], ["Mn", "9e", 0.5, 0, 0], ["Cl", "6c", 0, 0, 0.2536], ["Cl", "18h", 0.1645, 0.8355, 0.0792]], "relaxed_in": "r²SCAN+U+rVV10 (U = 1.7 eV on Mn)", "starting_structure": "a calculated one from the Alexandria database"}, "ground_state": {"method": "r²SCAN+U+rVV10", "program": "dft", "energy_above_hull_meV_per_atom": 1}, "notes_on_the_results": {"notes": ["By their coarse meshes of k-points, the list's energies can be several meV off.", "The crystal's relaxation began in space group C2/m with 12 atoms in the primitive cell, and ended within 0.03 Å of the higher symmetry of space group R-3m.", "Spins are parallel out to 3.68 Å, and opposed in all of the Mn–Mn pairs at 6.19 Å and in none at 6.37 Å. The spins form alternating (001) layers, 5.8 Å apart.", "This is the lowest state found from 12 collinear starts. The list's distances and energies, per Mn, are from rougher runs with fewer k-points, on the structure relaxed from parallel spins. With the two compared states relaxed and with the full k-points, this state lies 0.6 meV per Mn below parallel spins. The list leaves out further states, from +0.6 up."]}}